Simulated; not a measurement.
{"formula": "Ba5Ta4O15", "space_group": "P-3m1", "property": "vacancy", "of": {"defect": "O vacancy", "site": ["O", "6i", 0.1633, 0.8367, 0.3859], "charge": 0}, "method": {"name": "r²SCAN supercell, relaxed in a fixed cell", "program": "dft", "known_error": "In 25 pure metals the vacancy's energy was 0.3 eV from the measured one on average and up to 1.1 eV off, and O's in twelve oxides 0.8 eV and up to 1.9; no alloy or metallic compound was checked, and of magnetic compounds only two oxides, whose O vacancies were 0.3 and 0.9 eV too high."}, "notes": ["It is in a supercell of 72 atoms that repeats every 10.0 Å.", "In the compound the chemical potential of O is at most its element's, and wherever it is lower, the vacancy costs less by as much.", "Only the neutral defect was calculated, though in a crystal with a gap a charged one may cost less.", "An element's sites are numbered in the order in which the structure lists them.", "The values leave out spin–orbit coupling.", "The remaining notes are on the crystal's structure and ground state.", "In a wide-gap oxide of Ti, V, Nb, Ta, Mo or W, the gap in r²SCAN is typically 0 to 15% below the measured edge of absorption, by our tests.", "With spin–orbit coupling a gap in r²SCAN is usually too narrow, so it needn't be nearer the real one than the gap without."], "values": {"formation_energy_with_its_atom_put_in_its_element_eV": 6.37, "the_same_with_no_atom_moved_eV": 6.74, "element_as": "O₂ molecules", "change_of_net_moment_muB": 0.0}, "structure": {"cell": {"a": 5.8, "c": 11.849}, "sites": [["Ba", "1a", 0, 0, 0], ["Ba", "2d", "1/3", "2/3", 0.2114], ["Ba", "2d", "1/3", "2/3", 0.5679], ["Ta", "2c", 0, 0, 0.3137], ["Ta", "2d", "1/3", "2/3", 0.8962], ["O", "3e", 0.5, 0, 0], ["O", "6i", 0.1633, 0.8367, 0.3859], ["O", "6i", 0.1689, 0.8311, 0.8093]], "relaxed_in": "r²SCAN", "starting_structure": "a measured one from the Crystallography Open Database"}, "ground_state": {"method": "r²SCAN", "program": "dft", "energy_above_hull_meV_per_atom": 0, "magnetic_order": "none"}, "notes_on_the_results": {"notes": ["Of the sites that DFT relaxed, the cheapest is O2.", "Relaxing moves the nearest atom, Ta, by 0.18 Å outwards.", "The crystal's gap in r²SCAN is 3.62 eV, and the vacancy leaves 2.0 electrons in it, about 3.2 eV above the valence band.", "A learned potential (PET-OMat) gave DFT its first guesses, and found no other low minimum by pushing the atoms around this vacancy. Also relaxed: O1, 0.39 eV higher (its largest move is O's 0.08 Å and its highest filled level lies about 2.8 eV above the valence band); O3, 0.46 eV higher (its largest move is O's 0.06 Å and its highest filled level lies about 2.9 eV above the valence band)."]}, "run_times": {"this_property": ["The learned potential PET-OMat, relaxations of a supercell with a vacancy (71 atoms, 3 defect positions): 48 s on 16 vCPUs (AMD EPYC).", "r²SCAN relaxation in a fixed cell, 4 runs (2×2×2 k-mesh): from 87 s (72 atoms, 5 steps) to 3.1 min (71 atoms, 8 steps) on 16 vCPUs (AMD EPYC), summing to 9.8 min.", "r²SCAN single point, 10 runs (71 atoms): from 12 s (2×2×2 k-mesh) to 2.1 min (2×2×2 k-mesh, spin-polarised) on 16 vCPUs (AMD EPYC), summing to 9.5 min.", "r²SCAN single point, 2 runs (24 atoms): 15 s (24 k-points) and 21 s (81 k-points) on 4 vCPUs (AMD EPYC).", "Together these used 5.4 vCPU-hours.", "Its runs, timed or not, include those on the perfect crystal, but not any shared ones behind its element's energy."]}}